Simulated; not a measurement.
{"formula": "BiSiTe3", "space_group": "P-31m", "property": "infrared spectrum", "method": {"name": "r²SCAN+rVV10, from the harmonic vibrations at Γ and the Born charges, with the response to a field in r²SCAN", "program": "dft", "known_error": "In our tests of r²SCAN on 200 measured infrared and Raman lines of 41 crystals, half of the frequencies were within 1.6% and nine in ten within 7%, soft ones worst, but no intensity was compared with a measurement."}, "notes": ["By symmetry, the optical modes are 3A1g + 5Eg, seen in Raman spectra alone; 3A2u + 4Eu, seen in infrared spectra alone; and A1u + 2A2g, seen in neither.", "The lines are at their harmonic, transverse frequencies. Stability away from Γ wasn't calculated. Only some are described one by one, mostly the strongest. Intensities are areas, averaged over directions and for a mole of the formula as it's written. A relative one has the largest as 100, and is null where symmetry forbids the line. Brackets give the direction of the field that is absorbed. Only the main shares of the kinetic energy are given. A line with no motion named may still stretch bonds.", "The remaining notes are on the crystal's structure and ground state.", "The ground state's two gaps alone don't show whether spin–orbit coupling has inverted the bands.", "Without spin–orbit coupling, the gap in r²SCAN+rVV10 of a compound of Pb, Bi or Po can be far wider than the real one, as it is in PbTe and Bi₂Te₃.", "With spin–orbit coupling a gap in r²SCAN+rVV10 is usually too narrow, unless the bands are inverted, so it needn't be nearer the real one than the gap without."], "caution": "Some of these results are doubtful; see the notes after them.", "values": {"infrared_active_lines": 7, "strongest_line_cm-1": 79, "its_intensity_km_per_mol": 646, "total_intensity_km_per_mol": 1391, "highest_polar_longitudinal_frequency_cm-1": 354, "lines": [{"frequency_cm-1": 26, "symmetry": "A2g", "relative_intensity": null, "raman_active": false, "kinetic_energy": "Bi 51%, Te 49%"}, {"frequency_cm-1": 70, "symmetry": "Eu (⊥ c)", "relative_intensity": 9, "raman_active": false, "kinetic_energy": "Te 67%, Bi 27%", "motion": "bends Si₂Te₆ groups"}, {"frequency_cm-1": 79, "symmetry": "Eu (⊥ c)", "relative_intensity": 100, "raman_active": false, "kinetic_energy": "Te 63%, Bi 37%", "motion": "stretches Bi–Te"}, {"frequency_cm-1": 107, "symmetry": "Eu (⊥ c)", "relative_intensity": 3, "raman_active": false, "kinetic_energy": "Te 97%", "motion": "bends Si₂Te₆ groups"}, {"frequency_cm-1": 138, "symmetry": "A2u (∥ c)", "relative_intensity": 6, "raman_active": false, "kinetic_energy": "Te 64%, Bi 36%", "motion": "stretches Bi–Te"}, {"frequency_cm-1": 345, "symmetry": "Eu (⊥ c)", "relative_intensity": 96, "raman_active": false, "kinetic_energy": "Si 88%", "motion": "stretches Si–Te antisymmetrically"}, {"frequency_cm-1": 496, "symmetry": "A1g", "relative_intensity": null, "raman_active": true, "kinetic_energy": "Si 99%", "motion": "stretches Si–Si"}], "all_absorbing_lines_cm-1": [70, 74, 79, 107, 138, 240, 345], "their_relative_intensities": [9, 1, 100, 3, 6, 0, 96]}, "structure": {"cell": {"a": 7.294, "c": 7.307}, "sites": [["Bi", "2c", "1/3", "2/3", 0], ["Si", "2e", 0, 0, 0.1583], ["Te", "6k", 0.3265, 0, 0.2724]], "relaxed_in": "r²SCAN+rVV10", "starting_structure": "a calculated one, made by putting other elements into a structure from the Materials Project or the Crystallography Open Database and relaxing it with the learned potential PET-OMat"}, "ground_state": {"method": "r²SCAN+rVV10", "program": "dft", "energy_above_hull_meV_per_atom": 0, "magnetic_order": "none"}, "notes_on_the_results": {"notes": ["The second strongest line, at 345 cm⁻¹, is 96% as strong as the strongest, so a small error could make them change places.", "The Born charges, as means over directions and each element's atoms, are 4.96 for Bi, 1.74 for Si and −2.24 for Te.", "Spin–orbit coupling more than halves the gap in r²SCAN+rVV10, so these values, which leave it out, may be far off."]}, "run_times": {"this_property": ["r²SCAN+rVV10 finite-difference Γ-point phonons with their ground state (10 atoms, 81 k-points): 3.1 min on 16 vCPUs (Intel Xeon).", "r²SCAN DFPT permittivity and Born charges with their ground state, 2 runs (10 atoms): 4.5 min (81 k-points, 160-point k-mesh for the field's response in a reduced basis) and 28 min (7×7×7 k-mesh, 12×12×12 k-mesh for the field's response in a reduced basis) on 16 vCPUs.", "Together these used 9.6 vCPU-hours."]}}